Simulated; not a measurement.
{"series": "Core levels of the products of the adsorption of the hydrogen halides on bare wurtzite ZnO(10-10)", "what_changes": "the halogen", "about": "These values are gathered from the members' own records, and the series may have further members that aren't given here. A pair of members is compared in the methods that have both. The methods disagree on it if two put it in opposite orders, each by more than any stated margin, and it's otherwise too close to tell if one is within that margin. Signs are counted likewise. A percentage is null where the mean size is within the margin. Agreement between methods doesn't show that they're right.", "quantities": [{"quantity": "shift of the named atom's line from the free molecule's, in eV", "methods_and_checks": ["Plane-wave PAW DFT in VASP 6.6.1, as the difference of total energies with and without a core hole, corrected on a surface for the hole's periodic images. Each functional takes the same structure, which r²SCAN+rVV10 in our DFT code relaxed, mostly from a learned potential's proposal. Each element's binding energies are tied to one measured line, so the functionals' agreement on their size shows little, and it's their changes between members that test them. The runs have a frozen core, and on our test molecules r²SCAN's 2p shifts of Al, Si, P and S were on average 6 to 7% larger than all-electron PySCF's, by up to 0.6 eV, and some metals' were off by as large a share or more. A small shift whose initial- and final-state parts nearly cancel can be off by a larger one. A member with unlike atoms of an element gives the sort that its note names. Unless the quantity names an element, that atom can be of another element from one member to the next, as the one that binds comes first. Outside metals each face has its own zero, its vacuum level, so a change of binding energy between faces includes that of their potentials, and spectra wouldn't show it as it stands. Members can differ in their site and coverage, and their own records have the known errors."], "members": [{"member": "HF", "note": "1s of F, bonded to 2 Zn of the surface; counted from free HF's F bonded to H; its sort is unchecked against measurements", "r²SCAN": -5.43, "HSE06": -5.54, "PBEsol": -5.41}, {"member": "HCl", "note": "2p3/2 of Cl, bonded to 2 Zn of the surface; counted from free HCl's Cl bonded to H; its sort is unchecked against measurements", "r²SCAN": -3.63, "HSE06": -3.65, "PBEsol": -3.6}, {"member": "HBr", "note": "3d5/2 of Br, bonded to 2 Zn of the surface; counted from free HBr's Br bonded to H; its sort is unchecked against measurements", "r²SCAN": -3.21, "HSE06": -3.21, "PBEsol": -3.17}], "agreement": {"margin": 0.1, "all methods": {"on_each_member's_sign": {"agree": 3, "disagree": 0}, "on_each_pair's_order": {"agree": 3, "disagree": 0}}, "HSE06 against r²SCAN": {"on_each_member's_sign": {"agree": 3, "disagree": 0}, "on_each_pair's_order": {"agree": 3, "disagree": 0}, "mean_difference": -0.0433, "mean_absolute_difference_as_percent_of_the_mean_size": 1.1, "mean_absolute_difference_in_changes_between_members_as_percent_of_their_mean_size": 5.0}, "PBEsol against r²SCAN": {"on_each_member's_sign": {"agree": 3, "disagree": 0}, "on_each_pair's_order": {"agree": 3, "disagree": 0}, "mean_difference": 0.03, "mean_absolute_difference_as_percent_of_the_mean_size": 0.7, "mean_absolute_difference_in_changes_between_members_as_percent_of_their_mean_size": 0.9}}}, {"quantity": "shift from the substrate's own line, of a surface atom that the species has changed, in eV", "methods_and_checks": ["Plane-wave PAW DFT in VASP 6.6.1, as the difference of total energies with and without a core hole, corrected on a surface for the hole's periodic images. Each functional takes the same structure, which r²SCAN+rVV10 in our DFT code relaxed, mostly from a learned potential's proposal. Each element's binding energies are tied to one measured line, so the functionals' agreement on their size shows little, and it's their changes between members that test them. The runs have a frozen core, and on our test molecules r²SCAN's 2p shifts of Al, Si, P and S were on average 6 to 7% larger than all-electron PySCF's, by up to 0.6 eV, and some metals' were off by as large a share or more. A small shift whose initial- and final-state parts nearly cancel can be off by a larger one. A member with unlike atoms of an element gives the sort that its note names. Unless the quantity names an element, that atom can be of another element from one member to the next, as the one that binds comes first. Outside metals each face has its own zero, its vacuum level, so a change of binding energy between faces includes that of their potentials, and spectra wouldn't show it as it stands. Members can differ in their site and coverage, and their own records have the known errors."], "members": [{"member": "HF", "note": "2p3/2 of surface Zn bonded to 3 O, and to F of the species; the mean of 1 at 0.29 and 1 at 0.79 in r²SCAN; its sort is unchecked against measurements", "r²SCAN": 0.54, "HSE06": 0.58, "PBEsol": 0.5}, {"member": "HCl", "note": "2p3/2 of surface Zn bonded to 3 O, and to Cl of the species; the mean of 1 at 0.35 and 1 at 0.89 in r²SCAN; its sort is unchecked against measurements", "r²SCAN": 0.62, "HSE06": 0.64, "PBEsol": 0.59}, {"member": "HBr", "note": "2p3/2 of surface Zn bonded to 3 O, and to Br of the species; the mean of 1 at 0.33 and 1 at 0.88 in r²SCAN; its sort is unchecked against measurements", "r²SCAN": 0.61, "HSE06": 0.62, "PBEsol": 0.58}], "agreement": {"margin": 0.1, "all methods": {"on_each_member's_sign": {"agree": 3, "disagree": 0}, "on_each_pair's_order": {"agree": 0, "disagree": 0, "too_close_to_tell": 3}}, "HSE06 against r²SCAN": {"on_each_member's_sign": {"agree": 3, "disagree": 0}, "on_each_pair's_order": {"agree": 0, "disagree": 0, "too_close_to_tell": 3}, "mean_difference": 0.0233, "mean_absolute_difference_as_percent_of_the_mean_size": 4.0, "mean_absolute_difference_in_changes_between_members_as_percent_of_their_mean_size": null}, "PBEsol against r²SCAN": {"on_each_member's_sign": {"agree": 3, "disagree": 0}, "on_each_pair's_order": {"agree": 0, "disagree": 0, "too_close_to_tell": 3}, "mean_difference": -0.0333, "mean_absolute_difference_as_percent_of_the_mean_size": 5.6, "mean_absolute_difference_in_changes_between_members_as_percent_of_their_mean_size": null}}}]}